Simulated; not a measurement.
{"formula": "K3NaP2O6F2", "space_group": "P-3m1", "property": "spin–orbit splittings at the band edges", "method": {"name": "r²SCAN with spin–orbit coupling", "program": "dft", "known_error": "In our tests on 11 semiconductors with no atom heavier than tellurium, r²SCAN's split-off energies were typically 5% under the measured ones (in Carrier and Wei, arXiv:cond-mat/0403409), while its gaps are usually too narrow, and its spin splittings have had only one test against measurement (Sakano et al., arXiv:1205.3005)."}, "notes": ["The bands, and so the gap, were made self-consistent with spin–orbit coupling, with no atom moved.", "The crystal has an inversion, which with time reversal keeps every level twofold, so no band's spins are split.", "The remaining notes are on the crystal's structure and ground state.", "The gap in r²SCAN is typically 20 to 30% too narrow, by our tests."], "values": {"r²SCAN_gap_without_the_coupling_eV": 5.44, "r²SCAN_gap_with_the_coupling_eV": 5.44, "valence_top_at": "Γ", "conduction_bottom_at": "Γ", "valence_spin_splitting_meV": 0, "valence_spin_splitting_coefficient_α_eV_Å": 0, "conduction_spin_splitting_meV": 0, "conduction_spin_splitting_coefficient_α_eV_Å": 0}, "structure": {"cell": {"a": 5.73, "c": 7.349}, "sites": [["K", "1a", 0, 0, 0], ["K", "2d", "1/3", "2/3", 0.3317], ["Na", "1b", 0, 0, 0.5], ["P", "2d", "1/3", "2/3", 0.7554], ["O", "6i", 0.1857, 0.8143, 0.7063], ["F", "2d", "1/3", "2/3", 0.9772]], "relaxed_in": "r²SCAN", "starting_structure": "a measured one from the Crystallography Open Database"}, "ground_state": {"method": "r²SCAN", "program": "dft", "energy_above_hull_meV_per_atom": 0, "magnetic_order": "none"}, "notes_on_the_results": {"notes": ["Without the coupling, neither edge is a threefold level that lies clear of the other bands, so no split-off energy is given."]}, "run_times": {"this_property": ["r²SCAN+SOC single point with band energies (14 atoms, 48 k-points, with a search for the band edges): 50 s on 16 vCPUs (Intel Xeon)."]}}